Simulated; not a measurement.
{"property": "capture of carriers at a defect's level", "host": "α-quartz SiO₂", "formula": "SiO2", "space_group": "P3_221", "defect": "P on a site of O", "symbol": "P_O", "level": "(+1/0)", "series": ["Capture at the levels of P_O in α-quartz SiO₂", "Capture at the (+1/0) level of P_O in α-quartz SiO₂, alone and with a neighbouring defect", "Capture at the (+1/0) level of defects on a site of O in α-quartz SiO₂", "Capture at the (+1/0) level of P on an anion's site, in several hosts"], "method": "Every value is calculated by DFT, and not measured, in our plane-wave PAW DFT code. Each is under its method's name: the screened hybrid HSE06; DD-r²SCAN, which is r²SCAN with a share of 1/ε∞ = 0.417 of unscreened exact exchange; the middle-range hybrid HISS; or plain r²SCAN, whose gap is too narrow. The cell has 144 sites, on r²SCAN's lattice, with one mean-value k-point and smooth cutoffs centred on 510 eV (HSE06 and HISS) and 540 eV (DD-r²SCAN and r²SCAN). Each charge's start came from a search of many sites, shapes and spins in r²SCAN and HSE06. HSE06 relaxed those starts. To find two states that a downhill path joins, one charge's structure is then given the other charge and relaxed. Each method relaxed both states at those spins, and followed each along the line through the minima, with closed shells kept unpolarised. Lower electronic states were searched for at both minima's structures, and not at the other points. The points take a looser SCF tolerance than the default, which moved a test's energy by under 0.2 meV. Where the carrier leaves its orbital on the defect, the difference of the two curves is extended as a straight line. Levels have Kumagai and Oba's correction (Phys. Rev. B 89, 195205), and count from that method's own band edges. The ions beyond the cell are added, as a second vibration that a point charge displaces, to the relaxation energies, Huang–Rhys factors, light, barriers and cross-sections. Cross-sections follow Alkauskas, Yan and Van de Walle (Phys. Rev. B 90, 075202), on each method's anharmonic curves. All take HSE06's electron–phonon coupling with the bands within 26 meV of the edge, uncorrected for the cell's charge, and a point charge's Sommerfeld factor at HSE06's harmonic mean mass. That analysis is by our own code. There is no spin–orbit coupling, dispersion term, vibrational entropy or narrowing of the gap by vibrations.", "lab_check": {"result": "This kind missed most of the marks that were set before it was compared with measurements. Only its levels passed. The figures are HSE06's, mostly for Si, Ge and GaN, and no gate oxide or silicon nitride was checked.", "levels": "Passed in HSE06 and DD-r²SCAN, and missed in the other two. 55 of 57 were found, and missed by 0.13 eV on average (10% of the gap), and by up to 0.67. DD-r²SCAN's missed by 0.13, HISS's by 0.18 and r²SCAN's by 0.28. Differences within a host missed by 0.14 eV, which is 90% of their mean size, though those over 0.2 eV had the right sign in 93% of pairs. The only three in oxides (Ga₂O₃ and ZnO) were all about 0.4 eV too shallow (34 to 71% of their depth). HSE06's gaps of GaN and AlN are 8% too narrow, and the other hybrids' 5 to 16% too wide. Oxides' gaps may be further off.", "relaxation_energies": "Missed. 20 were too large by 0.17 eV on average (53% of the measured mean), as an offset and not a factor, and the other hybrids' were larger still. In GaN about 0.07 eV of that comes from how the measured ones are defined. Changes within a host were good to 28%, and those over 0.1 eV had the right sign in 96% of pairs. Ten phonon energies were 37% too low, largely as they leave out the ions beyond the cell.", "light": "Missed. All 16 energies were too low, by 0.45 eV on average (17%; DD-r²SCAN's missed by 12% and HISS's by 11%) and by up to 1.3 in ZnO, though changes over 0.2 eV within a host all had the right sign. Ten widths in GaN were within 11% on average, but their order was unreliable.", "cross_sections": "Missed badly. 30 of 44 got a value. The 16 that release under three times their relaxation energy were off by a median factor of 10, and by up to 10⁵. The other 14 were off by a median factor of about 6,000, and by up to 10¹⁰ or more, nearly all too low, as were all 7 at attractive centres.", "barriers": "Missed. The cross-sections' own had a value for only 11, which missed by 0.02 eV on average, or as much as their size. Of the 16 classical barriers on the curves, 8 were under 0.1 eV, and the rest were 0.12 to 2.3 eV. So a high barrier or a small cross-section here doesn't show that the real capture is slow."}, "known_error": "A random sample, of 69 levels of 25 defects, was repeated in HSE06 in a cell about twice as large, at one k-point. In gaps over 2 eV the levels moved by 0.3% of the gap on average, the relaxation energies by 1.5% of their mean and the barriers by 5% of theirs. In narrower gaps those were 1.3%, 7% and 27%, the last mostly in a few cases. Cross-sections typically moved under twofold, but at worst by over 10⁵ (in Ge). By the later, fuller set of those repeats, about one in nine distances between the minima, and one in seven Huang–Rhys factors, moved by 10% or more. Searching 26 crossings in all coordinates changed their barriers by about 20% of their mean, and lowered 5 by over 0.1 eV. In a small cell, VASP's HSE06 repeated 172 sums of the two relaxation energies to 0.3% of their mean in the wider gaps, and to 0.5% in the narrower. In one more it ended in another electronic state, and was 55% higher. A barrier that rests on an extended curve is rough. Searching 47 defects again, with three times the random moves, found a state that was over 0.1 eV lower at 5 of their 154 stable charges (3%), all in oxides.", "definitions": "Q is the mass-weighted distance along the straight line from the higher charge's minimum (x = 0) to the lower's (x = 1). A charge's relaxation energy is its energy at the other's structure above its own minimum. Its phonon energy is from the cell's curvature along Q about that minimum, and its Huang–Rhys factor counts the phonons in its relaxation. A barrier on the curves is the least classical energy at which the two states meet, with the carrier at its band's edge. Tunnelling or a crossing off the line can make a real activation energy far lower, and a repulsive centre's field adds to it. Marcus's is (released − λ)²/4λ, for the mean relaxation energy λ, where the two are within twofold. A capture is inverted if it releases more than the final charge's relaxation energy. Light's energies are vertical ones, between the level and that band's edge. They're given where they lie in the gap and both charges keep the carrier on the defect, and don't show that it glows. A width is at half height, for a Gaussian. It takes one vibration along the line for all those in the cell, and so is narrower than they would give wherever soft and stiff ones both take part. A cross-section is for direct capture by many phonons alone, into one final structure, and is the coefficient over √(3kT/m), with the density-of-states mass. It leaves out capture through excited or hydrogen-like states, other vibrations, Auger capture and light, so a real one can be far larger. The carrier is taken to be in its band, though many oxides trap holes by themselves. A host's atom between the sites, with an empty site beside it, has sometimes just swung aside by about 1 Å, with its bonds whole. A small v is a vacancy.", "notes_with_values_in_HSE06_unless_they_name_another_method": ["Some of these results are doubtful; see the notes after them."], "band_gap_eV": {"HSE06": 7.82, "DD-r²SCAN": 10.58, "HISS": 8.97, "r²SCAN": 6.61}, "level_above_valence_band_eV": {"HSE06": 2.25, "DD-r²SCAN": 3.97, "HISS": 2.96, "r²SCAN": 1.44}, "distance_between_the_minima_u½Å": {"HSE06": 2.85, "DD-r²SCAN": 2.93, "HISS": 2.92, "r²SCAN": 2.72}, "longest_move_of_an_atom_Å": {"HSE06": 0.24, "DD-r²SCAN": 0.25, "HISS": 0.25, "r²SCAN": 0.22}, "part_of_each_relaxation_energy_from_ions_beyond_the_cell_eV": 0.33, "states": [{"charge": 1, "net_spin_μB": 2, "structure_in_HSE06": "One P lies 0.56 Å from a 2-fold site of O, with 2 Si at 2.21 to 2.23 Å.", "relaxation_energy_eV": {"HSE06": 1.2, "DD-r²SCAN": 1.29, "HISS": 1.28, "r²SCAN": 1.11}, "phonon_energy_meV": {"HSE06": 30, "DD-r²SCAN": 31, "HISS": 31, "r²SCAN": 30}, "Huang_Rhys_factor": {"HSE06": 32.0, "DD-r²SCAN": 34.0, "HISS": 34.0, "r²SCAN": 29.0}}, {"charge": 0, "net_spin_μB": 1, "structure_in_HSE06": "One P lies 0.73 Å from a 2-fold site of O, with 2 Si at 2.16 to 2.17 Å.", "relaxation_energy_eV": {"HSE06": 1.3, "DD-r²SCAN": 1.37, "HISS": 1.36, "r²SCAN": 1.24}, "phonon_energy_meV": {"HSE06": 32, "DD-r²SCAN": 32, "HISS": 32, "r²SCAN": 32}, "Huang_Rhys_factor": {"HSE06": 33.0, "DD-r²SCAN": 35.0, "HISS": 35.0, "r²SCAN": 31.0}}], "electron_capture": {"reaction": "P_O(+1) + e⁻ → P_O(0)", "centre": "attractive", "energy_released_eV": {"HSE06": 5.58, "DD-r²SCAN": 6.61, "HISS": 6.01, "r²SCAN": 5.17}, "barrier_rests_on_an_extended_curve_in": "HSE06, DD-r²SCAN, HISS and r²SCAN", "barrier_on_the_curves_eV": {"HSE06": "over 2.5", "DD-r²SCAN": "over 2.5", "HISS": "over 2.5", "r²SCAN": "over 2.5"}, "Marcus's_barrier_eV": {"HSE06": "over 2.5", "DD-r²SCAN": "over 2.5", "HISS": "over 2.5", "r²SCAN": "over 2.5"}, "emitted_light_eV": {"HSE06": 4.27, "DD-r²SCAN": 5.24, "HISS": 4.65, "r²SCAN": 3.93}, "its_width_at_0_K_eV": {"HSE06": 0.63, "DD-r²SCAN": 0.64, "HISS": 0.64, "r²SCAN": 0.63}, "absorbed_light_that_frees_the_carrier_eV": {"HSE06": 6.78, "DD-r²SCAN": 7.9, "HISS": 7.29, "r²SCAN": 6.28}, "doubts_on_the_cross_section": "In HSE06 the capture releases over three times its relaxation energy, where one vibration gives far too little, and other routes usually take over. An attractive centre often captures much faster through its hydrogen-like states.", "direct_multiphonon_cross_section_at_300_K_cm²": {"HSE06": "under 1e-24", "DD-r²SCAN": "under 1e-24", "HISS": "under 1e-24", "r²SCAN": "under 1e-24"}, "in_HSE06": {"coupling_eV_per_u½Å": 0.043, "coupling_taken_at": "P_O(0)", "Sommerfeld_factor_at_300_K": 25.0}}, "hole_capture": {"reaction": "P_O(0) + h⁺ → P_O(+1)", "centre": "neutral", "energy_released_eV": {"HSE06": 2.25, "DD-r²SCAN": 3.97, "HISS": 2.96, "r²SCAN": 1.44}, "barrier_on_the_curves_eV": {"r²SCAN": 0.03}, "Marcus's_barrier_eV": {"HSE06": 0.2, "DD-r²SCAN": 1.31, "HISS": 0.51, "r²SCAN": 0.02}, "emitted_light_eV": {"HSE06": 1.04, "DD-r²SCAN": 2.68, "HISS": 1.68, "r²SCAN": 0.33}, "its_width_at_0_K_eV": {"HSE06": 0.6, "DD-r²SCAN": 0.62, "HISS": 0.62}, "absorbed_light_that_frees_the_carrier_eV": {"HSE06": 3.55, "DD-r²SCAN": 5.34, "HISS": 4.32, "r²SCAN": 2.68}, "direct_multiphonon_cross_section_at_300_K_cm²": {"HSE06": 2e-18, "DD-r²SCAN": "under 1e-24", "HISS": 4.3e-21, "r²SCAN": 1.6e-16}, "in_HSE06": {"coupling_eV_per_u½Å": 0.003, "coupling_taken_at": "P_O(+1)", "Sommerfeld_factor_at_300_K": 1.0, "coefficient_at_300_K_cm³_per_s": 1.1e-11, "cross_section_cm²": {"150 K": 1.4e-18, "450 K": 3.4e-18}, "its_activation_energy_near_300_K_eV": 0.03}}, "agreement_between_methods": {"the_level_lies": {"in the gap's lower half": "HSE06, DD-r²SCAN, HISS and r²SCAN"}, "the_lower_barrier_on_the_curves_is": {"the hole's": "HSE06, DD-r²SCAN, HISS and r²SCAN"}, "the_electron's_capture_is": {"inverted": "HSE06, DD-r²SCAN, HISS and r²SCAN"}, "the_hole's_capture_is": {"inverted": "HSE06, DD-r²SCAN, HISS and r²SCAN"}, "range_of_λ_among_the_hybrids_as_percent_of_its_mean": 6}, "atoms_in_HSE06": {"orbital_that_takes_the_carrier": "By Löwdin's projections at x = 0.5 and one k-point, which can make like atoms differ, it has 73% on P1 (mostly p), and 0% on the half of the atoms that is furthest from the defect.", "bonds_and_near_distances_that_change_most_Å_from_+1_to_0": ["Si2–P1 2.235 → 2.170", "Si1–P1 2.214 → 2.161", "Si2–O4 1.589 → 1.623", "O2–Si2 1.590 → 1.623", "O3–Si1 1.580 → 1.611", "Si1–O5 1.585 → 1.612"], "columns": "atom | place at x = 0, in Å from the defect's middle | move to x = 1, in Å | moments at x = 0 and 1, in μB | Bader charges likewise", "nearest_atoms": ["P1 | 0.00 0.00 0.00 | 0.10 -0.12 0.18 | 1.43 0.71 | -0.65 -1.23", "Si1 | -1.89 0.84 0.79 | 0.13 0.00 -0.09 | 0.10 0.06 | 3.22 3.16", "Si2 | 1.28 1.14 -1.44 | -0.16 -0.03 0.15 | 0.10 0.05 | 3.22 3.14", "O1 | -0.13 -2.84 -0.41 | 0.02 -0.17 0.00 | 0.05 0.01 | -1.66 -1.68", "O2 | 1.29 0.11 -2.65 | -0.06 0.03 0.06 | 0.02 0.02 | -1.67 -1.68", "O3 | -2.59 -0.46 1.35 | -0.01 0.06 -0.05 | 0.00 0.01 | -1.68 -1.68", "O4 | 2.62 1.38 -0.63 | -0.06 -0.01 0.02 | 0.02 0.02 | -1.67 -1.67", "O5 | -1.52 1.94 1.87 | -0.04 0.03 -0.04 | 0.03 0.02 | -1.66 -1.68"]}, "curves_in_HSE06": {"columns": "x | Q in u½Å | the cell's energy in eV above its own minimum, of P_O(+1) | of P_O(0). Brackets mark a point that the curve leaves out, as one charge's electrons are changing their state there or before it, and a dash one that wasn't obtained.", "points": ["-1.72 | -4.90 | 2.595 | –", "-1.26 | -3.58 | 1.398 | (4.700)", "-0.82 | -2.34 | 0.600 | 3.145", "-0.40 | -1.14 | 0.141 | 1.880", "0.00 | 0.00 | 0.000 | 0.971", "0.25 | 0.71 | 0.055 | 0.549", "0.50 | 1.42 | 0.219 | 0.246", "0.75 | 2.13 | 0.492 | 0.062", "1.00 | 2.85 | 0.870 | 0.000", "1.38 | 3.92 | 1.633 | 0.142", "1.77 | 5.05 | 2.658 | 0.603", "2.18 | 6.19 | (3.759) | 1.403", "2.60 | 7.39 | – | 2.602"]}, "host_crystal": {"primitive_cell_Å": ["4.9192 0.0000 0.0000", "-2.4596 4.2602 0.0000", "0.0000 0.0000 5.4160"], "supercell_matrix": [[-2, 1, 0], [-2, -3, 0], [2, 1, 2]], "nearest_image_Å": 13, "means_over_directions_in_r²SCAN": {"optical_permittivity": 2.4, "static_permittivity": 4.5, "mean_longitudinal_optical_phonon_meV": 124}, "masses_of_one_band_and_valley_in_HSE06": {"electron": {"density_of_states": 0.49, "harmonic_mean": 0.49}, "hole": {"density_of_states": 4.2, "harmonic_mean": 3.0}}}, "notes_on_the_results": {"notes_with_values_in_HSE06_unless_they_name_another_method": ["In the search for starts P_O(+1) had another spin within 0.1 eV, so its spin is undecided.", "A level that involves a strongly relaxed state can depend on the cell. "]}, "run_times": ["HSE06 relaxation and search for lower electronic states in our DFT code, 3 runs (144 atoms): 17 to 19 s each on one H200.", "HSE06 in our DFT code: both charges' relaxations, the points of both curves, and the searches for lower electronic states (144 atoms): 129 s on one H200.", "HSE06 relaxation of the perfect supercell, and band edges in the primitive cell, in our DFT code (144 atoms): 15 s on one H200.", "HSE06 electron–phonon couplings with the band edges in our DFT code (144 atoms): 123 s on one H200.", "DD-r²SCAN in our DFT code: both charges' relaxations, the points of both curves, and the searches for lower electronic states (144 atoms): 227 s on one H200.", "DD-r²SCAN relaxation of the perfect supercell, and band edges in the primitive cell, in our DFT code (144 atoms): 14 s on one H200.", "HISS in our DFT code: both charges' relaxations, the points of both curves, and the searches for lower electronic states (144 atoms): 227 s on one H200.", "HISS relaxation of the perfect supercell, and band edges in the primitive cell, in our DFT code (144 atoms): 24 s on one H200.", "r²SCAN in our DFT code: both charges' relaxations, the points of both curves, and the searches for lower electronic states (144 atoms): 501 s on 32 vCPUs (AMD EPYC).", "r²SCAN relaxation of the perfect supercell, and band edges in the primitive cell, in our DFT code (144 atoms): 10 s on 32 vCPUs (AMD EPYC)."]}